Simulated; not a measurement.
{"formula": "Na2(H2SeO3)(SeO4)·H2O", "space_group": "Cmc2_1", "property": "infrared spectrum", "method": {"name": "r²SCAN, from the harmonic vibrations at Γ and the Born charges", "program": "dft", "known_error": "In our tests of r²SCAN on 200 measured infrared and Raman lines of 41 crystals, half of the frequencies were within 1.6% and nine in ten within 7%, soft ones worst, but no intensity was compared with a measurement."}, "notes": ["By symmetry, the optical modes are 20A2, seen in Raman spectra alone; and 27A1 + 19B1 + 27B2, seen in both Raman and infrared spectra.", "Only a few kinds of bond are examined in naming a mode's motion, so it may also stretch others.", "The lines are at their harmonic, transverse frequencies, and a negative one is imaginary. Stability away from Γ wasn't calculated. Intensities are areas, averaged over directions and for a mole of the formula as it's written. A relative one has the largest as 100, and is null where symmetry forbids the line. Brackets give the direction of the field that is absorbed. Only the main shares of the kinetic energy are given.", "Harmonic stretches of bonds to H lie several per cent above the real ones.", "The remaining notes are on the crystal's structure and ground state.", "The gap in r²SCAN is typically 20 to 30% too narrow, by our tests."], "caution": "Some of these results are doubtful; see the notes after them.", "values": {"infrared_active_lines": 73, "strongest_line_cm-1": null, "as_calculated_for_the_unstable_structure": {"strongest_line_cm-1": 2883, "its_intensity_km_per_mol": 4434, "total_intensity_km_per_mol": 13372, "highest_polar_longitudinal_frequency_cm-1": 3777, "lines": [{"frequency_cm-1": -81, "symmetry": "A2", "relative_intensity": null, "raman_active": true, "kinetic_energy": "O 55%, H 28%"}, {"frequency_cm-1": -73, "symmetry": "B1 (∥ a)", "relative_intensity": 3, "raman_active": true, "kinetic_energy": "O 40%, H 31%, Na 27%"}, {"frequency_cm-1": 78, "symmetry": "A1 (∥ c)", "relative_intensity": 0, "raman_active": true, "kinetic_energy": "O 44%, Se 33%, Na 21%"}, {"frequency_cm-1": 85, "symmetry": "B2 (∥ b)", "relative_intensity": 0, "raman_active": true, "kinetic_energy": "Se 56%, O 42%"}, {"frequency_cm-1": 87, "symmetry": "A1 (∥ c)", "relative_intensity": 0, "raman_active": true, "kinetic_energy": "Se 62%, O 36%"}, {"frequency_cm-1": 89, "symmetry": "A2", "relative_intensity": null, "raman_active": true, "kinetic_energy": "Se 62%, O 33%", "motion": "shifts H₂SeO₃ groups"}, {"frequency_cm-1": 94, "symmetry": "B1 (∥ a)", "relative_intensity": 0, "raman_active": true, "kinetic_energy": "O 77%, Se 16%"}, {"frequency_cm-1": 101, "symmetry": "A2", "relative_intensity": null, "raman_active": true, "kinetic_energy": "Se 48%, O 47%", "motion": "shifts SeO₄ groups"}, {"frequency_cm-1": 107, "symmetry": "A1 (∥ c)", "relative_intensity": 0, "raman_active": true, "kinetic_energy": "O 64%, Se 34%"}, {"frequency_cm-1": 109, "symmetry": "B2 (∥ b)", "relative_intensity": 0, "raman_active": true, "kinetic_energy": "O 59%, Se 34%"}, {"frequency_cm-1": 112, "symmetry": "A2", "relative_intensity": null, "raman_active": true, "kinetic_energy": "O 56%, Na 38%"}, {"frequency_cm-1": 118, "symmetry": "B1 (∥ a)", "relative_intensity": 0, "raman_active": true, "kinetic_energy": "Se 38%, O 37%, Na 25%"}, {"frequency_cm-1": 119, "symmetry": "B2 (∥ b)", "relative_intensity": 0, "raman_active": true, "kinetic_energy": "Se 49%, O 49%"}, {"frequency_cm-1": 132, "symmetry": "A2", "relative_intensity": null, "raman_active": true, "kinetic_energy": "O 63%, Na 31%"}, {"frequency_cm-1": 134, "symmetry": "A1 (∥ c)", "relative_intensity": 0, "raman_active": true, "kinetic_energy": "O 54%, Na 27%"}, {"frequency_cm-1": 136, "symmetry": "B1 (∥ a)", "relative_intensity": 1, "raman_active": true, "kinetic_energy": "O 72%"}, {"frequency_cm-1": 138, "symmetry": "B2 (∥ b)", "relative_intensity": 0, "raman_active": true, "kinetic_energy": "O 46%, Na 33%, Se 17%"}, {"frequency_cm-1": 149, "symmetry": "A2", "relative_intensity": null, "raman_active": true, "kinetic_energy": "O 62%, Na 31%"}, {"frequency_cm-1": 150, "symmetry": "A1 (∥ c)", "relative_intensity": 0, "raman_active": true, "kinetic_energy": "O 44%, Se 36%, Na 18%"}, {"frequency_cm-1": 150, "symmetry": "B1 (∥ a)", "relative_intensity": 0, "raman_active": true, "kinetic_energy": "Na 61%, O 29%"}, {"frequency_cm-1": 164, "symmetry": "B2 (∥ b)", "relative_intensity": 0, "raman_active": true, "kinetic_energy": "O 55%, Se 22%, Na 22%"}, {"frequency_cm-1": 168, "symmetry": "A1 (∥ c)", "relative_intensity": 0, "raman_active": true, "kinetic_energy": "O 79%", "motion": "shifts H₂O groups"}, {"frequency_cm-1": 175, "symmetry": "B2 (∥ b)", "relative_intensity": 0, "raman_active": true, "kinetic_energy": "O 53%, Na 34%"}, {"frequency_cm-1": 182, "symmetry": "A2", "relative_intensity": null, "raman_active": true, "kinetic_energy": "Na 54%, O 42%"}, {"frequency_cm-1": 185, "symmetry": "A2", "relative_intensity": null, "raman_active": true, "kinetic_energy": "O 53%, Na 41%"}, {"frequency_cm-1": 185, "symmetry": "A1 (∥ c)", "relative_intensity": 0, "raman_active": true, "kinetic_energy": "Na 58%, O 25%, Se 15%"}, {"frequency_cm-1": 188, "symmetry": "B2 (∥ b)", "relative_intensity": 1, "raman_active": true, "kinetic_energy": "O 62%, Na 24%", "motion": "shifts H₂O groups"}, {"frequency_cm-1": 189, "symmetry": "B1 (∥ a)", "relative_intensity": 0, "raman_active": true, "kinetic_energy": "O 47%, Na 45%"}, {"frequency_cm-1": 190, "symmetry": "B1 (∥ a)", "relative_intensity": 0, "raman_active": true, "kinetic_energy": "O 81%, Na 16%"}, {"frequency_cm-1": 202, "symmetry": "A2", "relative_intensity": null, "raman_active": true, "kinetic_energy": "Na 51%, O 42%"}, {"frequency_cm-1": 216, "symmetry": "A1 (∥ c)", "relative_intensity": 2, "raman_active": true, "kinetic_energy": "O 72%, Na 22%"}, {"frequency_cm-1": 220, "symmetry": "B2 (∥ b)", "relative_intensity": 2, "raman_active": true, "kinetic_energy": "O 57%, Na 29%"}, {"frequency_cm-1": 227, "symmetry": "A1 (∥ c)", "relative_intensity": 4, "raman_active": true, "kinetic_energy": "Na 71%, O 22%"}, {"frequency_cm-1": 227, "symmetry": "B1 (∥ a)", "relative_intensity": 0, "raman_active": true, "kinetic_energy": "Na 57%, O 36%"}, {"frequency_cm-1": 230, "symmetry": "B1 (∥ a)", "relative_intensity": 5, "raman_active": true, "kinetic_energy": "O 66%, Na 27%"}, {"frequency_cm-1": 233, "symmetry": "B2 (∥ b)", "relative_intensity": 0, "raman_active": true, "kinetic_energy": "Na 84%"}, {"frequency_cm-1": 248, "symmetry": "A2", "relative_intensity": null, "raman_active": true, "kinetic_energy": "O 74%, Na 24%"}, {"frequency_cm-1": 252, "symmetry": "A1 (∥ c)", "relative_intensity": 0, "raman_active": true, "kinetic_energy": "Na 49%, O 46%"}, {"frequency_cm-1": 254, "symmetry": "B2 (∥ b)", "relative_intensity": 0, "raman_active": true, "kinetic_energy": "O 49%, Na 44%"}, {"frequency_cm-1": 302, "symmetry": "B1 (∥ a)", "relative_intensity": 1, "raman_active": true, "kinetic_energy": "H 50%, O 45%", "motion": "turns H₂O groups"}, {"frequency_cm-1": 304, "symmetry": "A2", "relative_intensity": null, "raman_active": true, "kinetic_energy": "H 59%, O 36%", "motion": "turns H₂O groups"}, {"frequency_cm-1": 311, "symmetry": "A1 (∥ c)", "relative_intensity": 0, "raman_active": true, "kinetic_energy": "O 88%", "motion": "bends H₂SeO₃ groups"}, {"frequency_cm-1": 312, "symmetry": "B2 (∥ b)", "relative_intensity": 1, "raman_active": true, "kinetic_energy": "O 87%", "motion": "bends H₂SeO₃ groups"}, {"frequency_cm-1": 327, "symmetry": "A1 (∥ c)", "relative_intensity": 1, "raman_active": true, "kinetic_energy": "O 94%", "motion": "bends SeO₄ groups"}, {"frequency_cm-1": 327, "symmetry": "B2 (∥ b)", "relative_intensity": 0, "raman_active": true, "kinetic_energy": "O 96%", "motion": "bends SeO₄ groups"}, {"frequency_cm-1": 347, "symmetry": "A2", "relative_intensity": null, "raman_active": true, "kinetic_energy": "O 85%"}, {"frequency_cm-1": 366, "symmetry": "B1 (∥ a)", "relative_intensity": 2, "raman_active": true, "kinetic_energy": "O 86%"}, {"frequency_cm-1": 383, "symmetry": "A1 (∥ c)", "relative_intensity": 4, "raman_active": true, "kinetic_energy": "O 73%, Se 23%", "motion": "bends SeO₄ groups"}, {"frequency_cm-1": 388, "symmetry": "B1 (∥ a)", "relative_intensity": 0, "raman_active": true, "kinetic_energy": "O 93%", "motion": "bends H₂SeO₃ groups"}, {"frequency_cm-1": 391, "symmetry": "B2 (∥ b)", "relative_intensity": 2, "raman_active": true, "kinetic_energy": "O 71%, Se 22%"}, {"frequency_cm-1": 391, "symmetry": "A1 (∥ c)", "relative_intensity": 0, "raman_active": true, "kinetic_energy": "O 70%, Se 20%", "motion": "bends SeO₄ groups"}, {"frequency_cm-1": 398, "symmetry": "A2", "relative_intensity": null, "raman_active": true, "kinetic_energy": "O 91%", "motion": "bends SeO₄ groups"}, {"frequency_cm-1": 400, "symmetry": "B2 (∥ b)", "relative_intensity": 0, "raman_active": true, "kinetic_energy": "O 75%, Se 17%", "motion": "bends SeO₄ groups"}, {"frequency_cm-1": 422, "symmetry": "A2", "relative_intensity": null, "raman_active": true, "kinetic_energy": "O 81%", "motion": "bends SeO₄ groups"}, {"frequency_cm-1": 426, "symmetry": "B1 (∥ a)", "relative_intensity": 6, "raman_active": true, "kinetic_energy": "O 75%, Se 18%", "motion": "bends SeO₄ groups"}, {"frequency_cm-1": 443, "symmetry": "A1 (∥ c)", "relative_intensity": 0, "raman_active": true, "kinetic_energy": "O 65%, H 25%"}, {"frequency_cm-1": 446, "symmetry": "B2 (∥ b)", "relative_intensity": 0, "raman_active": true, "kinetic_energy": "O 47%, H 44%"}, {"frequency_cm-1": 482, "symmetry": "A1 (∥ c)", "relative_intensity": 1, "raman_active": true, "kinetic_energy": "H 65%, O 29%", "motion": "turns H₂O groups"}, {"frequency_cm-1": 500, "symmetry": "B2 (∥ b)", "relative_intensity": 0, "raman_active": true, "kinetic_energy": "O 48%, H 46%"}, {"frequency_cm-1": 614, "symmetry": "A2", "relative_intensity": null, "raman_active": true, "kinetic_energy": "H 81%, O 17%", "motion": "turns H₂O groups"}, {"frequency_cm-1": 619, "symmetry": "B1 (∥ a)", "relative_intensity": 10, "raman_active": true, "kinetic_energy": "H 87%", "motion": "turns H₂O groups"}, {"frequency_cm-1": 654, "symmetry": "B1 (∥ a)", "relative_intensity": 4, "raman_active": true, "kinetic_energy": "O 75%, Se 16%", "motion": "stretches Se–O antisymmetrically"}, {"frequency_cm-1": 662, "symmetry": "A2", "relative_intensity": null, "raman_active": true, "kinetic_energy": "O 71%", "motion": "stretches Se–O antisymmetrically"}, {"frequency_cm-1": 680, "symmetry": "B2 (∥ b)", "relative_intensity": 5, "raman_active": true, "kinetic_energy": "O 82%, Se 16%", "motion": "stretches Se–O symmetrically"}, {"frequency_cm-1": 683, "symmetry": "A1 (∥ c)", "relative_intensity": 0, "raman_active": true, "kinetic_energy": "O 82%, Se 15%", "motion": "stretches Se–O symmetrically"}, {"frequency_cm-1": 779, "symmetry": "A2", "relative_intensity": null, "raman_active": true, "kinetic_energy": "H 83%", "motion": "bends H₂SeO₃ groups"}, {"frequency_cm-1": 783, "symmetry": "B1 (∥ a)", "relative_intensity": 1, "raman_active": true, "kinetic_energy": "H 93%", "motion": "bends H₂SeO₃ groups"}, {"frequency_cm-1": 807, "symmetry": "A1 (∥ c)", "relative_intensity": 5, "raman_active": true, "kinetic_energy": "O 70%, H 21%", "motion": "stretches Se–O"}, {"frequency_cm-1": 817, "symmetry": "B2 (∥ b)", "relative_intensity": 2, "raman_active": true, "kinetic_energy": "O 85%", "motion": "stretches Se–O"}, {"frequency_cm-1": 818, "symmetry": "B1 (∥ a)", "relative_intensity": 14, "raman_active": true, "kinetic_energy": "O 76%, Se 21%", "motion": "stretches Se–O antisymmetrically"}, {"frequency_cm-1": 819, "symmetry": "A2", "relative_intensity": null, "raman_active": true, "kinetic_energy": "O 69%, Se 19%", "motion": "stretches Se–O antisymmetrically"}, {"frequency_cm-1": 835, "symmetry": "B2 (∥ b)", "relative_intensity": 3, "raman_active": true, "kinetic_energy": "H 84%", "motion": "bends H₂SeO₃ groups"}, {"frequency_cm-1": 835, "symmetry": "A1 (∥ c)", "relative_intensity": 2, "raman_active": true, "kinetic_energy": "H 72%, O 26%", "motion": "bends H₂SeO₃ groups"}, {"frequency_cm-1": 854, "symmetry": "B2 (∥ b)", "relative_intensity": 11, "raman_active": true, "kinetic_energy": "O 85%", "motion": "stretches Se–O"}, {"frequency_cm-1": 860, "symmetry": "A1 (∥ c)", "relative_intensity": 0, "raman_active": true, "kinetic_energy": "O 85%", "motion": "stretches Se–O"}, {"frequency_cm-1": 867, "symmetry": "A1 (∥ c)", "relative_intensity": 0, "raman_active": true, "kinetic_energy": "O 86%", "motion": "stretches Se–O"}, {"frequency_cm-1": 876, "symmetry": "B2 (∥ b)", "relative_intensity": 0, "raman_active": true, "kinetic_energy": "O 85%", "motion": "stretches Se–O"}, {"frequency_cm-1": 909, "symmetry": "A1 (∥ c)", "relative_intensity": 7, "raman_active": true, "kinetic_energy": "O 77%, Se 19%", "motion": "stretches Se–O antisymmetrically"}, {"frequency_cm-1": 931, "symmetry": "B2 (∥ b)", "relative_intensity": 0, "raman_active": true, "kinetic_energy": "O 76%, Se 20%", "motion": "stretches Se–O antisymmetrically"}, {"frequency_cm-1": 1298, "symmetry": "B1 (∥ a)", "relative_intensity": 4, "raman_active": true, "kinetic_energy": "H 96%", "motion": "bends H₂SeO₃ groups"}, {"frequency_cm-1": 1301, "symmetry": "A2", "relative_intensity": null, "raman_active": true, "kinetic_energy": "H 96%", "motion": "bends H₂SeO₃ groups"}, {"frequency_cm-1": 1325, "symmetry": "A1 (∥ c)", "relative_intensity": 3, "raman_active": true, "kinetic_energy": "H 95%", "motion": "bends H₂SeO₃ groups"}, {"frequency_cm-1": 1336, "symmetry": "B2 (∥ b)", "relative_intensity": 0, "raman_active": true, "kinetic_energy": "H 95%", "motion": "bends H₂SeO₃ groups"}, {"frequency_cm-1": 1677, "symmetry": "A1 (∥ c)", "relative_intensity": 4, "raman_active": true, "kinetic_energy": "H 93%", "motion": "bends H₂O groups"}, {"frequency_cm-1": 1682, "symmetry": "B2 (∥ b)", "relative_intensity": 0, "raman_active": true, "kinetic_energy": "H 93%", "motion": "bends H₂O groups"}, {"frequency_cm-1": 2832, "symmetry": "B1 (∥ a)", "relative_intensity": 55, "raman_active": true, "kinetic_energy": "H 93%", "motion": "stretches O–H"}, {"frequency_cm-1": 2835, "symmetry": "A2", "relative_intensity": null, "raman_active": true, "kinetic_energy": "H 93%", "motion": "stretches O–H"}, {"frequency_cm-1": 2883, "symmetry": "A1 (∥ c)", "relative_intensity": 100, "raman_active": true, "kinetic_energy": "H 93%", "motion": "stretches O–H"}, {"frequency_cm-1": 2963, "symmetry": "B2 (∥ b)", "relative_intensity": 2, "raman_active": true, "kinetic_energy": "H 93%", "motion": "stretches O–H"}, {"frequency_cm-1": 3571, "symmetry": "A1 (∥ c)", "relative_intensity": 4, "raman_active": true, "kinetic_energy": "H 95%", "motion": "stretches O–H"}, {"frequency_cm-1": 3574, "symmetry": "B2 (∥ b)", "relative_intensity": 14, "raman_active": true, "kinetic_energy": "H 95%", "motion": "stretches O–H"}, {"frequency_cm-1": 3774, "symmetry": "A1 (∥ c)", "relative_intensity": 0, "raman_active": true, "kinetic_energy": "H 94%", "motion": "stretches O–H"}, {"frequency_cm-1": 3774, "symmetry": "B2 (∥ b)", "relative_intensity": 5, "raman_active": true, "kinetic_energy": "H 94%", "motion": "stretches O–H"}]}}, "structure": {"cell": {"a": 6.867, "b": 11.119, "c": 9.559}, "sites": [["Na", "8b", 0.2377, 0.1709, 0], ["H", "4a", 0, 0.1733, 0.244], ["H", "4a", 0, 0.3087, 0.2227], ["H", "8b", 0.231, 0.4173, 0.9798], ["Se", "4a", 0, 0.093, 0.6762], ["Se", "4a", 0, 0.4401, 0.8051], ["O", "4a", 0, 0.0988, 0.8466], ["O", "4a", 0, 0.2282, 0.6067], ["O", "4a", 0, 0.2332, 0.1709], ["O", "4a", 0, 0.4243, 0.3763], ["O", "8b", 0.1966, 0.0198, 0.6215], ["O", "8b", 0.1943, 0.3692, 0.8941]], "relaxed_in": "r²SCAN", "starting_structure": "a calculated one from the Materials Project"}, "ground_state": {"method": "r²SCAN", "program": "dft", "energy_above_hull_meV_per_atom": 0, "magnetic_order": "none"}, "notes_on_the_results": {"notes": ["No line or strength counts as a value, since the structure is unstable.", "The Born charges, as means over directions and each element's atoms, are 1.16 for Na, 0.62 for H, 3.00 for Se and −1.35 for O. A line's dipole needn't follow from the mean Born charges, since their principal values run from 0.01 to 1.85 for H, from 1.93 to 3.76 for Se and from −2.42 to −0.69 for O.", "An imaginary frequency means that in r²SCAN the crystal would distort along that vibration. Moving the atoms along the vibration at 81i cm⁻¹ would lower the space group to P2_1."]}, "run_times": {"this_property": ["r²SCAN DFPT Γ-point phonons, permittivity and Born charges with their ground state (32 atoms, 24 k-points, further k-points of its own for the field's response): 57 s on 16 vCPUs (AMD EPYC)."]}}